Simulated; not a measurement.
{"formula": "Sc2Cu2Zn3", "space_group": "C2/m", "property": "orbital make-up of the electronic states", "method": {"name": "r²SCAN, with Löwdin's projections of the states", "program": "our DFT code", "known_error": "In our tests on 61 crystals, our DFT code and VASP agreed within 0.05 eV on a centre and 1 point on a share nine times in ten, but another choice of orbitals often changes a share by 10 to 60% of itself, and typically moves a centre by 0.1 eV, or by 0.3 for an early metal's d and 0.7 for a metal's p."}, "notes": ["Our DFT code projects the states on free atoms' orbitals, made orthogonal by Löwdin's method, and our own script averages over energy, so counts and shares are approximate.", "A shell's centre is the mean energy of the middle 80% of its filled states, over all its element's atoms, and its marks are the means around their 10% and 90% points. Its count includes its share of the bonds, so a formally empty shell has one too.", "In our tests against measurement (in arXiv:1505.05245 and arXiv:2007.11150), r²SCAN put the d states of Zn and Cd 1.6 to 3.2 eV too high.", "Energies are from the Fermi level, and states are counted down to −12 eV, or −17 for Sc 3d and Zn 3d. A shell may have gaps between its marks, so its centre is a mean and needn't be a level. Weight in a distant band can pull a mark far out, and the centre too.", "Densities of states are of both spins, and are converged to about 5%, except beside narrow peaks and in dips. Those at the Fermi level are averaged over about 0.1 eV, so beside a steep edge they take in its tail.", "The rest of the states lies in shells that aren't named, such as most elements' outer s, or in no orbital, as between the atoms. Most metals' empty p shells aren't projected on, so their neighbours' counts and shares take in part of that weight.", "The d shell of Sc is wide enough to take in part of the neighbours' states, so its weight in the filled states and at the Fermi level can be too high."], "structure": {"cell": {"a": 9.038, "b": 4.129, "c": 6.35, "beta": 111.79}, "sites": [["Sc", "4i", 0.3568, 0, 0.2282], ["Cu", "4i", 0.355, 0, 0.7947], ["Zn", "2a", 0, 0, 0], ["Zn", "4i", 0.1196, 0, 0.4354]], "relaxed_in": "r²SCAN", "starting_structure": "a calculated one from the Alexandria database"}, "values": {"filled_shells": {"Sc 3d": {"electrons_per_atom": 2.1, "centre_eV": -1.84, "lower_mark_eV": -5.3, "upper_mark_eV": -0.2}, "Cu 3d": {"electrons_per_atom": 9.7, "centre_eV": -3.57, "lower_mark_eV": -4.2, "upper_mark_eV": -3.0}, "Zn 3d": {"electrons_per_atom": 10.0, "centre_eV": -7.52, "lower_mark_eV": -7.9, "upper_mark_eV": -7.1}}, "states_at_the_fermi_level_per_eV_per_atom": 0.54, "mean_states_per_eV_per_atom_in_ranges_from_the_fermi_level": {"−1.5 to 0 eV": 0.47, "−0.3 to 0 eV": 0.51, "0 to 0.3 eV": 0.57, "0 to 1.5 eV": 0.61}, "shares_at_the_fermi_level_percent": {"Sc 3d": 61, "Cu 3d": 4, "Zn 3d": 1, "the rest": 34}, "states_at_the_fermi_level_per_eV_per_atom_of_its_element": {"Sc 3d": 1.16, "Cu 3d": 0.083, "Zn 3d": 0.011}}, "ground_state": {"method": "r²SCAN", "program": "our DFT code", "energy_above_hull_meV_per_atom": 18, "magnetic_order": "none"}, "notes_on_the_results": {"notes": ["Within 1.5 eV of the Fermi level the density of states, per eV and atom and averaged over about 0.1 eV, is highest (0.83) at +1.30 eV. Within 1.5 eV of the Fermi level it is lowest (0.33) at −1.45 eV."]}, "run_times": {"this_property": ["Our DFT code, r²SCAN single point with density of states (7 atoms, 600 k-points, 3,564-point k-mesh for the density of states): 31 s on 16 vCPUs (AMD EPYC)."]}}